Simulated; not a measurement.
{"material": "P-3m1 Sb₂Te(0001) on Cmcm Pd₃Te₂(021)", "family": "joints between two conductors", "design": {"substrate": "Pd3Te2", "film": "Sb2Te", "fit": 1}, "method": "One abrupt interface between two stoichiometric slabs in vacuum, at 0 K, with the film strained to the substrate. Indices are on the axes of each space group's standard setting. Each crystal was relaxed beforehand in r²SCAN+rVV10 in VASP. The learned potential PET-MAD ranked its faces and endings, and with D3 chose the arrangement, and but for magnetic metals and some other magnets set the film's thinning and inner displacements and each slab's far face, which DFT holds as they are. r²SCAN+rVV10 in our DFT code (PAW, 480 eV, dipole correction) relaxed up to 6 Å on each side of the interface, and the same atoms of each slab alone, for up to three pairs of endings. The values are those of the pair with the highest work of separation less the cost of its two cuts, which is the potential's less what the bare slabs gain in DFT. That pair's bare substrate is then looked up in a table, made once beforehand, of the slabs that this library's calculations relaxed for the same cut of that face. The lowest in the same cell and on the same k-mesh is taken, unless one on another mesh, or in a smaller cell that tiles this one, is clearly lower. Any with more paired anions is passed over. The table's slab is run as it stands, in this cell and on this k-mesh, and here it's 0.38 J/m² lower than the search's own. So the work of separation, the substrate's bare levels and the contact potential are that slab's. The bare film is the search's own, and may not be its lowest.", "check_against_measurements": {"summary": "The works were compared with published values for 30 pairs. The 6 pairs of solid elements, whose values rest on estimated surface energies, were 0.27 J/m² off (root mean square), but the 24 of a metal on a carbide, nitride or boride, mostly measured as liquid drops and then raised by 28% (the median by which the solid metals' calculated surface energies exceed their liquids' measured surface tensions), were 1.3 J/m² too high on average, and their differences hardly beat predicting none (1.15 against 1.26 J/m²). The work functions of 41 faces, nearly all of elements, were 0.31 eV off, and 0.11 eV too low on average. Works between other compounds, and the distance, are unchecked. About a fifth of the library was added after this comparison: most of its magnets, ordered alloys and semimetals, every crystal of over 24 atoms, and those with Pr, Nd or a noble gas.", "properties": {"work of separation": {"bar": "missed, with an error in a change of 1.18 J/m², against a bar of 0.45 and 1.44 for predicting no change", "least_change_taken_as_resolved": "1.45 J/m²"}, "contact potential": {"bar": "missed, with an error in a change of 0.41 eV, against a bar of 0.30 and 0.82 for predicting no change", "least_change_taken_as_resolved": "0.45 eV"}}}, "warnings": ["Nothing tests how far the two crystals would react in time, or whether this interface could be grown. Other faces, endings or oxygen contents can give very different values."], "caution": "Some of these results are doubtful; see the notes after them.", "substrate": {"formula": "Pd3Te2", "space_group": "Cmcm", "lattice_lengths_A": [3.875, 12.691, 7.969], "face": "(021)", "cells_in_the_ending": 1, "outer_planes_before_relaxing": "Pd₂Te, Pd at 1.0 Å, Te at 1.6 Å, Pd at 2.1 Å", "on_the_relaxed_bare_face": "each element's outermost atom lies at a depth of 0.0 Å for Te and 0.8 Å for Pd", "bare_work_function_eV": 4.75}, "film": {"formula": "Sb2Te", "space_group": "P-3m1", "lattice_lengths_A": [4.316, 4.316, 17.768], "face": "(0001)", "cells_in_the_ending": 1, "outer_planes_before_relaxing": "Sb, Sb at 1.5 Å", "on_the_relaxed_bare_face": "each element's outermost atom lies at a depth of 0.0 Å for Sb and 7.7 Å for Te", "note": "The lattice lengths are the unstrained crystal's, and the bare levels the strained film's.", "bare_work_function_eV": 4.6}, "fit": "7 cells of Sb₂Te(0001) on 3 of Pd₃Te₂(021), with [1-540] along [100], in 118.4 Å² and 153 atoms; the film is strained by +3.0% and +1.8% in the plane and −3.5% along its normal", "values": {"work_of_separation_J_per_m2": 0.77, "shortest_distance_across_A": 2.6, "contact_potential_eV": -0.15}, "standard_errors": {}, "definitions": {"work_of_separation_J_per_m2": "The energy to part the interface into two relaxed slabs, with the film still strained.", "shortest_distance_across_A": "The shortest distance between an atom of the substrate and one of the film.", "contact_potential_eV": "The film's work function less the substrate's, on the bare faces that join."}, "search": ["the learned potential PET-MAD, with D3's dispersion, relaxed 96 placings of 6 pairs of endings, and has a work of separation of 1.16 J/m² for this one, against its own bare slabs", "Pd₃Te₂ ends, before relaxing and in one cell of its face, in Pd₂Te, Pd at 1.0 Å, Te at 1.6 Å, Pd at 2.1 Å", "Sb₂Te ends, before relaxing and in one cell of its face, in Sb, Sb at 1.5 Å"], "other_endings": ["with Sb₂Te ending in Te, Sb at 1.7 Å, the search's own cells rank 0.16 J/m² behind in the same DFT, and that pair was taken no further", "with Pd₃Te₂ ending in PdTe, Pd at 0.8 Å, Te at 1.3 Å, Pd at 1.9 Å (the cut goes through a plane of Pd₂Te, and leaves it partly filled, with PdTe), the search's own cells rank 0.48 J/m² behind in the same DFT, and that pair was taken no further"], "bonding": "shortest distance across 2.60 Å (Sb–Pd, the film's atom first); contacts within 1.17 times their covalent radii and 0.7 Å of both atoms' shortest: Sb–Pd 14.4 per nm² at 2.60–2.88 Å, Sb–Te 1.7 per nm² at 3.17–3.21 Å", "structure": {"cell_A": [[-11.625, 0.0, 0.0], [-5.812, -10.187, 0.0], [0.0, 0.0, 44.8]], "symbols": "Te Pd Te Pd Pd Te Pd Pd Te Pd Te Pd Te Pd Pd Te Pd Pd Te Pd Te Pd Te Pd Pd Te Pd Pd Te Pd Te Pd Te Pd Pd Te Pd Pd Te Pd Te Pd Te Pd Pd Te Pd Pd Te Pd Te Pd Te Pd Pd Te Pd Pd Te Pd Te Pd Te Pd Pd Te Pd Pd Te Pd Te Pd Te Pd Pd Te Pd Pd Te Pd Te Pd Te Pd Pd Te Pd Pd Te Pd Te Sb Te Sb Te Sb Sb Sb Sb Te Sb Te Sb Te Sb Sb Sb Sb Te Sb Te Sb Te Sb Sb Sb Sb Te Sb Te Sb Te Sb Sb Sb Sb Te Sb Te Sb Te Sb Sb Sb Sb Te Sb Te Sb Te Sb Sb Sb Sb Te Sb Te Sb Te Sb Sb Sb Sb", "substrate_atoms": 90, "positions_from_the_learned_potential_A": [[-11.62, -4.98, 7.24], [-9.69, -6.62, 8.14], [-9.69, -1.39, 8.1], [-9.69, -9.77, 8.51], [-9.69, -3.98, 9.03], [-11.62, -8.05, 9.38], [-11.63, -1.79, 10.14], [-9.69, -6.22, 10.92], [-11.62, -4.34, 10.89], [-9.69, -9.25, 11.23], [-9.68, -0.88, 12.04], [-11.62, -2.66, 12.97], [-9.69, -7.56, 13.22], [-11.62, -5.67, 13.26], [-9.69, -10.15, 14.02], [-9.69, -3.95, 14.55], [-11.62, -7.94, 15.07], [-11.62, -2.24, 15.83], [-9.69, -0.35, 15.87], [-11.59, -5.17, 16.11], [-9.69, -7.02, 17.04], [-11.62, -8.85, 17.92], [-11.48, -3.46, 18.23], [-9.58, -1.51, 18.35], [-11.68, -6.11, 18.82], [-13.45, -9.99, 19.6], [-9.6, -3.36, 20.44], [-11.48, -8.25, 20.64], [-9.64, -6.1, 20.69], [-10.3, -0.89, 21.61], [-7.75, -4.98, 7.24], [-5.81, -6.62, 8.14], [-5.81, -1.39, 8.1], [-5.81, -9.77, 8.51], [-5.81, -3.98, 9.03], [-7.75, -8.05, 9.38], [-7.75, -1.79, 10.14], [-5.81, -6.22, 10.92], [-7.75, -4.34, 10.89], [-5.81, -9.25, 11.23], [-5.81, -0.88, 12.04], [-7.75, -2.66, 12.97], [-5.81, -7.56, 13.22], [-7.75, -5.67, 13.26], [-5.81, -10.15, 14.02], [-5.81, -3.95, 14.55], [-7.75, -7.94, 15.07], [-7.75, -2.24, 15.83], [-5.81, -0.35, 15.87], [-7.78, -5.14, 16.15], [-5.82, -6.96, 16.99], [-7.78, -8.88, 17.88], [-7.71, -3.46, 18.38], [-5.81, -1.58, 18.32], [-7.73, -6.2, 18.82], [-9.71, -10.12, 19.61], [-4.53, -3.97, 20.77], [-7.79, -8.31, 20.61], [-5.77, -6.31, 20.61], [-5.66, -1.35, 21.18], [-3.87, -4.98, 7.24], [-13.56, -6.62, 8.14], [-1.94, -1.39, 8.1], [-13.56, -9.77, 8.51], [-13.56, -3.98, 9.03], [-15.5, -8.05, 9.38], [-3.88, -1.79, 10.14], [-13.56, -6.22, 10.92], [-3.87, -4.34, 10.89], [-13.56, -9.25, 11.23], [-1.93, -0.88, 12.04], [-3.87, -2.66, 12.97], [-13.56, -7.56, 13.22], [-3.87, -5.67, 13.26], [-13.56, -10.15, 14.02], [-13.56, -3.95, 14.55], [-15.5, -7.94, 15.07], [-3.87, -2.24, 15.83], [-1.94, -0.35, 15.87], [-3.9, -5.18, 16.1], [-13.55, -7.03, 16.95], [-15.52, -8.83, 17.88], [-3.89, -3.45, 18.23], [-1.88, -1.64, 18.35], [-3.74, -6.12, 18.8], [-5.81, -10.03, 19.48], [-13.46, -4.03, 19.87], [-15.53, -8.31, 20.59], [-13.56, -6.5, 20.82], [-2.76, -1.91, 21.4], [-14.08, -7.08, 37.56], [-13.25, -9.5, 35.93], [-15.76, -9.0, 34.02], [-14.11, -7.06, 32.15], [-13.29, -9.48, 30.51], [-15.77, -9.0, 28.08], [-14.11, -7.05, 26.58], [-13.26, -9.81, 24.36], [-15.64, -8.81, 23.13], [-1.62, -2.71, 37.56], [-12.42, -5.13, 35.93], [-3.31, -4.64, 34.02], [-1.66, -2.69, 32.15], [-12.46, -5.11, 30.51], [-3.31, -4.64, 28.08], [-1.65, -2.73, 26.59], [-12.36, -4.96, 24.24], [-3.51, -4.45, 23.15], [-9.93, -5.62, 37.56], [-9.1, -8.04, 35.93], [-11.61, -7.55, 34.02], [-9.96, -5.6, 32.15], [-9.14, -8.02, 30.51], [-11.62, -7.55, 28.08], [-10.0, -5.6, 26.6], [-9.12, -8.0, 24.67], [-11.6, -7.7, 23.21], [-9.1, -1.25, 37.56], [-8.27, -3.68, 35.93], [-10.78, -3.18, 34.02], [-9.13, -1.23, 32.15], [-8.31, -3.66, 30.51], [-10.79, -3.18, 28.08], [-9.12, -1.23, 26.6], [-8.27, -3.7, 24.61], [-11.91, -3.03, 21.88], [-5.78, -4.17, 37.56], [-4.95, -6.59, 35.93], [-7.46, -6.09, 34.02], [-5.81, -4.14, 32.15], [-4.99, -6.57, 30.51], [-7.46, -6.09, 28.08], [-5.91, -4.13, 26.57], [-5.04, -6.49, 24.65], [-7.54, -6.05, 23.19], [-10.76, -9.99, 37.56], [-4.12, -2.22, 35.93], [-6.63, -1.73, 34.02], [-10.79, -9.97, 32.15], [-4.16, -2.2, 30.51], [-6.63, -1.73, 28.08], [-10.79, -9.95, 26.63], [-4.44, -1.68, 23.49], [-7.95, -2.0, 22.3], [-6.61, -8.53, 37.56], [-11.59, -0.76, 35.93], [-2.48, -0.27, 34.02], [-6.64, -8.51, 32.15], [-11.63, -0.75, 30.51], [-2.48, -0.27, 28.08], [-6.61, -8.54, 26.61], [-11.5, -0.74, 24.16], [-7.96, -9.9, 22.75]], "relaxed_positions_A": [[-11.62, -4.98, 7.24], [-9.69, -6.62, 8.14], [-9.69, -1.39, 8.1], [-9.69, -9.77, 8.51], [-9.69, -3.98, 9.03], [-11.62, -8.05, 9.38], [-11.63, -1.79, 10.14], [-9.69, -6.22, 10.92], [-11.62, -4.34, 10.89], [-9.69, -9.25, 11.23], [-9.68, -0.88, 12.04], [-11.62, -2.66, 12.97], [-9.69, -7.56, 13.22], [-11.62, -5.67, 13.26], [-9.69, -10.15, 14.02], [-9.69, -3.95, 14.55], [-11.62, -7.94, 15.07], [-11.62, -2.24, 15.83], [-9.69, -0.35, 15.87], [-11.59, -5.21, 16.11], [-9.67, -7.01, 17.06], [-11.62, -8.82, 17.92], [-11.54, -3.45, 18.19], [-9.62, -1.51, 18.28], [-11.69, -6.08, 18.85], [-13.44, -9.97, 19.63], [-9.63, -3.39, 20.31], [-11.49, -8.2, 20.68], [-9.64, -6.11, 20.68], [-10.26, -0.9, 21.56], [-7.75, -4.98, 7.24], [-5.81, -6.62, 8.14], [-5.81, -1.39, 8.1], [-5.81, -9.77, 8.51], [-5.81, -3.98, 9.03], [-7.75, -8.05, 9.38], [-7.75, -1.79, 10.14], [-5.81, -6.22, 10.92], [-7.75, -4.34, 10.89], [-5.81, -9.25, 11.23], [-5.81, -0.88, 12.04], [-7.75, -2.66, 12.97], [-5.81, -7.56, 13.22], [-7.75, -5.67, 13.26], [-5.81, -10.15, 14.02], [-5.81, -3.95, 14.55], [-7.75, -7.94, 15.07], [-7.75, -2.24, 15.83], [-5.81, -0.35, 15.87], [-7.76, -5.17, 16.15], [-5.82, -7.02, 17.0], [-7.79, -8.88, 17.88], [-7.72, -3.47, 18.31], [-5.87, -1.57, 18.28], [-7.69, -6.18, 18.86], [-9.75, -10.08, 19.59], [-4.51, -3.94, 21.02], [-7.75, -8.3, 20.65], [-5.75, -6.27, 20.66], [-5.78, -1.33, 21.09], [-3.87, -4.98, 7.24], [-13.56, -6.62, 8.14], [-1.94, -1.39, 8.1], [-13.56, -9.77, 8.51], [-13.56, -3.98, 9.03], [-15.5, -8.05, 9.38], [-3.88, -1.79, 10.14], [-13.56, -6.22, 10.92], [-3.87, -4.34, 10.89], [-13.56, -9.25, 11.23], [-1.93, -0.88, 12.04], [-3.87, -2.66, 12.97], [-13.56, -7.56, 13.22], [-3.87, -5.67, 13.26], [-13.56, -10.15, 14.02], [-13.56, -3.95, 14.55], [-15.5, -7.94, 15.07], [-3.87, -2.24, 15.83], [-1.94, -0.35, 15.87], [-3.92, -5.2, 16.13], [-13.55, -7.04, 16.96], [-15.53, -8.83, 17.89], [-3.96, -3.46, 18.26], [-1.96, -1.62, 18.35], [-3.76, -6.09, 18.83], [-5.8, -10.02, 19.47], [-13.51, -4.03, 19.88], [-15.56, -8.3, 20.63], [-13.61, -6.47, 20.85], [-2.74, -1.8, 21.29], [-14.04, -7.26, 37.74], [-13.22, -9.68, 36.11], [-15.72, -9.18, 34.2], [-14.08, -7.24, 32.33], [-13.25, -9.66, 30.69], [-15.73, -9.18, 28.26], [-14.08, -7.29, 26.73], [-13.26, -9.83, 24.43], [-15.63, -8.89, 23.18], [-1.59, -2.89, 37.74], [-12.39, -5.31, 36.11], [-3.27, -4.82, 34.2], [-1.62, -2.87, 32.33], [-12.42, -5.29, 30.69], [-3.27, -4.82, 28.26], [-1.61, -2.9, 26.74], [-11.59, -4.72, 24.11], [-3.29, -4.76, 23.23], [-9.89, -5.8, 37.74], [-9.06, -8.22, 36.11], [-11.57, -7.73, 34.2], [-9.92, -5.78, 32.33], [-9.1, -8.2, 30.69], [-11.58, -7.73, 28.26], [-9.92, -5.78, 26.83], [-9.17, -8.22, 24.7], [-11.58, -7.72, 23.27], [-9.06, -1.43, 37.74], [-8.23, -3.86, 36.11], [-10.74, -3.36, 34.2], [-9.09, -1.41, 32.33], [-8.27, -3.84, 30.69], [-10.75, -3.36, 28.26], [-9.06, -1.39, 26.76], [-8.69, -3.88, 24.47], [-11.9, -2.97, 21.76], [-5.74, -4.35, 37.74], [-4.91, -6.77, 36.11], [-7.42, -6.27, 34.2], [-5.77, -4.32, 32.33], [-4.95, -6.75, 30.69], [-7.43, -6.27, 28.26], [-5.79, -4.33, 26.77], [-5.05, -6.56, 24.67], [-7.6, -6.24, 23.23], [-10.72, -10.17, 37.74], [-4.08, -2.4, 36.11], [-6.59, -1.91, 34.2], [-10.75, -10.15, 32.33], [-4.12, -2.38, 30.69], [-6.6, -1.91, 28.26], [-10.75, -10.13, 26.8], [-4.48, -2.09, 23.23], [-8.03, -2.14, 22.21], [-6.57, -8.71, 37.74], [-11.55, -0.94, 36.11], [-2.44, -0.45, 34.2], [-6.6, -8.69, 32.33], [-11.59, -0.93, 30.69], [-2.44, -0.45, 28.26], [-6.6, -8.72, 26.77], [-11.5, -0.81, 24.13], [-7.92, -9.91, 22.72]], "largest_force_eV_per_A": 0.043}, "notes_on_the_results": {"warnings": ["Sb₂Te has few states at its Fermi level, which its faces, strain or doping can therefore move, and it's calculated without spin–orbit coupling.", "The joined cell has rearranged, moving an atom of Pd in Pd₃Te₂ by 1.6 Å and an atom of Sb in Sb₂Te by 1.8 Å, and another search could end elsewhere.", "Alone, the slab of Pd₃Te₂ has rearranged, moving an atom of Pd by 3.1 Å. Its bare levels are that slab's, and the work is measured against it.", "The method joins the film to the table's slab again only where under 0.5 J/m² of work is left, so this joined cell is the search's own, and may not be the lowest. A lower one would have a higher work, and could have another line-up and dipole.", "The comparison with measurements had each search's own bare slabs and joined cell, so it doesn't test a work that is found this way."]}, "run_times": ["structure search with the learned potential PET-MAD and D3 (153 atoms): 451 s on 16 vCPUs (AMD EPYC).", "r²SCAN+rVV10 relaxation of a slab in our DFT code, 7 runs (63 to 153 atoms): 97 to 1,692 s each on 16 vCPUs (AMD EPYC, Intel Xeon).", "r²SCAN+rVV10 single point of a slab in our DFT code, 5 runs (90 to 153 atoms): 417 to 884 s each on 60 vCPUs (AMD EPYC, Intel Xeon).", "r²SCAN+rVV10 single point of a slab in our DFT code, 2 runs (63 atoms): 378 to 474 s each on 16 vCPUs (Intel Xeon).", "r²SCAN+rVV10 single point of the table's slab in our DFT code (90 atoms): 159 s on 60 vCPUs (Intel Xeon)."]}